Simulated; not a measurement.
{"formula": "Ba(VO)2(PO4)2", "space_group": "P2_1/c", "property": "relaxed structure and formation energy", "method": {"name": "r²SCAN+U (U = 1 eV on V)", "program": "dft", "known_error": "On oxides and halides with a U in our tests, it missed measured formation enthalpies by 0.03 eV per atom and volumes by 1% on average. Its competing phases and elements may have used any of our builds. Put on one zero, their energies agreed within 0.13 meV per atom in nine of ten, but about one magnetic run in fifty ended in another state."}, "notes": ["A learned potential took the relaxation's first steps, and DFT finished it. No distortion of lower symmetry was looked for, except any that an order of spins or orbitals brings, so the crystal may be unstable against one.", "The hull is built from a list of measured and predicted phases of these elements, in the same method. Most of those were relaxed by a learned potential and then loosely by DFT, which in a few left the potential's cell as it was.", "The energies of the metals with a U, and of O₂, F₂ and Cl₂, each have a shift that is fitted to measured formation enthalpies.", "A label such as V1 counts that element's sites, in the structure's order.", "The formation energy is relative to bcc Ba, V's fitted energy, black P (measured enthalpies usually start from red P or else from white P, which lies higher) and O₂'s fitted energy.", "Our list of phases has no other structure of this formula, so none was compared.", "Its gap is called direct or indirect in the zone of the magnetic cell, which is twice as large as the crystal's primitive cell and folds its bands.", "In our tests on six oxides and oxyhalides of Ti or V with one d electron, the gap in r²SCAN with a U was 0.1 to 0.7 eV too narrow in three, but about 0.8 too wide in the three whose measured gaps are only 0.1 to 0.2 eV.", "r²SCAN+U can choose the wrong magnetic order, or give one to a crystal that really has none.", "A U can give moments to a compound with one d electron that really has none, as it does the metal SrVO₃, and VO₂, whose ions really pair."], "caution": "Some of these results are doubtful; see the notes after them.", "structure": {"cell": {"a": 5.238, "b": 9.218, "c": 16.266, "beta": 92.77}, "sites": [["Ba", "4e", -0.0026, 0.2037, 0.1825], ["V", "4e", 0.1224, 0.684, 0.5639], ["V", "4e", 0.4567, 0.048, 0.3419], ["P", "4e", 0.3805, 0.094, 0.8299], ["P", "4e", 0.3885, 0.2031, 0.5255], ["O", "4e", 0.1368, 0.0713, 0.8779], ["O", "4e", 0.1511, 0.1958, 0.0248], ["O", "4e", 0.1698, 0.6708, 0.117], ["O", "4e", 0.1952, 0.5223, 0.8027], ["O", "4e", 0.347, 0.5152, 0.2585], ["O", "4e", 0.3553, 0.7141, 0.4728], ["O", "4e", 0.3614, 0.1042, 0.4512], ["O", "4e", 0.3739, 0.5569, 0.6195], ["O", "4e", 0.3746, 0.1239, 0.6091], ["O", "4e", 0.3907, 0.2506, 0.2958]], "relaxed_in": "r²SCAN+U (U = 1 eV on V)", "before_relaxation": {"source": "a measured one from the Crystallography Open Database", "space_group": "P2_1/c", "cell": {"a": 5.22, "b": 9.17, "c": 16.325, "beta": 92.76}, "sites": [["Ba", "4e", 0.0027, 0.2003, 0.18], ["V", "4e", 0.1194, 0.6806, 0.564], ["V", "4e", 0.456, 0.0468, 0.3429], ["P", "4e", 0.3826, 0.0944, 0.828], ["P", "4e", 0.3913, 0.2068, 0.5252], ["O", "4e", 0.1409, 0.0709, 0.8768], ["O", "4e", 0.1538, 0.1913, 0.0244], ["O", "4e", 0.16, 0.6711, 0.1149], ["O", "4e", 0.1927, 0.5234, 0.8055], ["O", "4e", 0.3449, 0.5132, 0.256], ["O", "4e", 0.3531, 0.7093, 0.4733], ["O", "4e", 0.3646, 0.1072, 0.4514], ["O", "4e", 0.3701, 0.556, 0.6233], ["O", "4e", 0.3771, 0.1272, 0.6082], ["O", "4e", 0.3921, 0.2488, 0.2952]]}}, "values": {"formation_energy_eV_per_atom": -2.737, "energy_above_hull_meV_per_atom": 6, "band_gap_eV": 2.21, "gap_is_direct": true, "least_direct_gap_eV": 2.21, "density_g_per_cm3": 3.9, "volume_Å3_per_atom": 13.07, "magnetic_order": "antiferromagnetic", "kind_of_order_is_decided_in_this_method": true, "net_moment_μB_per_formula_unit": 0.0, "dimensions_of_bonding": 3, "is_polar": false, "nearest_neighbours_Å": {"P–O": 1.52, "V–O": 1.61, "Ba–O": 2.71}, "neighbours": {"Ba": "10 O at 2.71 to 3.43 Å [1 more O at 3.59 Å]", "V1": "5 O (1 at 1.61 and 4 at 1.95 to 1.99 Å) [VO₅ square pyramid]", "V2": "6 O (1 at 1.62, 4 at 1.94 to 2.04 and 1 at 2.33 Å) [VO₆ octahedron, uneven bonds, angles 78 to 103°]", "P1 and P2": "4 O at 1.52 to 1.55 Å", "O1, O2, O5, O9 and O10": "1 P at 1.54 to 1.55 Å, 1 V at 1.96 to 2.04 Å (P–O–V 126 to 141°) and 1 Ba at 2.71 to 2.84 Å", "O3": "2 V at 1.61 and 2.33 Å (132° apart) and 1 Ba at 3.43 Å", "O4": "1 V at 1.62 Å and 2 Ba at 2.73 and 3.01 Å", "O6 and O8": "1 P at 1.53 to 1.54 Å, 1 V at 1.95 to 1.98 Å (P–O–V 128 to 130°) and 1 Ba at 3.06 to 3.30 Å", "O7": "1 P at 1.52 Å and 1 V at 1.94 Å (P–O–V 151°)"}, "shortest_distances_of_other_pairs_Å": {"Ba–P": 3.38, "V–V": 3.6, "Ba–V": 3.74}, "lowest_mixture_of_other_formulas": [{"formula": "BaV(PO4)2", "space_group": "C2/m", "share_of_atoms": 0.8, "formation_energy_eV_per_atom": -2.812, "structure_is_from": "OQMD"}, {"formula": "VO2", "space_group": "P2_1/c", "share_of_atoms": 0.2, "formation_energy_eV_per_atom": -2.465, "structure_is_from": "our own calculations"}], "energy_above_that_mixture_meV_per_atom": 6}, "measured": ["Measured at an unlisted temperature: a = 5.220 Å, b = 9.170 Å, c = 16.325 Å and β = 92.76° (Grandin et al., Journal of Solid State Chemistry, 1992; COD 1001542). The relaxed volume is 0.5% larger. In the measured cell, the relaxed fractional coordinates put every atom within 0.07 Å of its measured place.", "Measured: volume 13.01 Å³/atom (diffraction)."], "notes_on_the_results": {"notes": ["Through its 10 O, Ba shares edges with 4 V and 2 P, and corners with 2 Ba, 3 V and 3 P. Through its 5 O, V1 shares edges with 2 Ba, and corners with 1 Ba, 1 V (V–O–V 132°) and 4 P. Through its 6 O, V2 shares edges with 2 Ba, and corners with 2 Ba, 1 V (V–O–V 132°) and 4 P. Through its 4 O, P1 shares an edge with 1 Ba, and corners with 2 Ba and 4 V. Through its 4 O, P2 shares an edge with 1 Ba, and corners with 1 Ba and 4 V.", "The relaxed crystal is itself among the listed phases, one from the Materials Project, and the Materials Project or the COD lists a sample in its space group.", "Occupations of the d shells' natural orbitals, out of 1 for each spin, with U = 1 eV on V: V1, majority 0.99, 0.37, 0.28, 0.27, 0.23 and minority 0.31, 0.23, 0.22, 0.21, 0.08; V2, majority 0.99, 0.37, 0.29, 0.27, 0.23 and minority 0.32, 0.23, 0.21 × 2, 0.08.", "The electrons with a U may settle in several states, and this is the lowest that a search found in this cell."]}, "run_times": {"relaxation_and_ground_state": ["The learned potential PET-OMat, first guess at the structure, which DFT may not use (60 atoms): 18 s on 4 vCPUs (AMD EPYC).", "r²SCAN+U single point, 59 runs: from 11 s (60 atoms, 12 k-points, light settings) to 2.5 min (120 atoms, 24 k-points, spin-polarised) on 16 vCPUs (AMD EPYC), summing to 40 min.", "r²SCAN+U search for the lowest filling of the orbitals, 2 runs (spin-polarised, light settings): 59 s (120 atoms, 4 k-points) and 79 s (60 atoms, 6 k-points) on 16 vCPUs (AMD EPYC).", "r²SCAN+U relaxation (60 atoms, 12 k-points, spin-polarised, 7 steps): 50 s on 16 vCPUs (AMD EPYC).", "r²SCAN+U single point with band energies, 2 runs (120 atoms, 24 k-points, spin-polarised): 4.2 min (bands at 42 k-points) and 4.5 min (bands at 39 k-points) on 16 vCPUs (AMD EPYC).", "Together these used 14 vCPU-hours."]}}